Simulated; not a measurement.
{"formula": "Cu4CdZnSn2S8", "space_group": "P-42m", "property": "Raman spectrum", "method": {"name": "harmonic modes at Γ, from force constants, Born charges and Raman tensors by perturbation theory in r²SCAN, with Placzek's formula for a powder's areas at 532 nm and 300 K, off resonance", "program": "The DFT code, with our own scripts for the modes, their symmetries and their areas", "known_error": "In our tests on 40 insulators, half of 110 measured Raman lines were met within 1.4%, and nine in ten within 7%."}, "notes": ["Strongest means of largest area. Widths aren't calculated, and a narrow line may stand taller.", "Only a few kinds of bond are examined in naming a mode's motion, so it may also stretch others.", "Polar modes are given at their transverse frequencies, with only the Raman area that is scattered within about 15 cm⁻¹ of those. Their longitudinal and oblique waves scatter at other frequencies, and are left out of the lines, the total and the shares.", "The values leave out spin–orbit coupling.", "The remaining notes are on the crystal's structure and ground state.", "r²SCAN puts Cu's and Ag's filled d levels too high, so such a compound's gap is typically 0.6 to 1.1 eV too narrow, and can close."], "caution": "Some of these results are doubtful; see the notes after them.", "values": {"lines_allowed_by_symmetry": 29, "strongest_line_cm-1": null, "strongest_line_percent_of_area": null, "strongest_line_efficiency_1e-9_per_cm_per_sr": null, "total_efficiency_1e-9_per_cm_per_sr": null, "lines": [{"frequency_cm-1": 53, "symmetry": "E", "area_percent_of_strongest": null, "kinetic_energy_and_motion": "Cd 36%, Cu 30%, S 18%"}, {"frequency_cm-1": 63, "symmetry": "E", "area_percent_of_strongest": null, "kinetic_energy_and_motion": "Cu 62%, S 19%"}, {"frequency_cm-1": 68, "symmetry": "B2", "area_percent_of_strongest": null, "kinetic_energy_and_motion": "Cd 55%, Sn 26%"}, {"frequency_cm-1": 72, "symmetry": "E", "area_percent_of_strongest": null, "kinetic_energy_and_motion": "Cu 33%, Sn 29%, Zn 21%"}, {"frequency_cm-1": 78, "symmetry": "B1", "area_percent_of_strongest": null, "kinetic_energy_and_motion": "Cu 91%"}, {"frequency_cm-1": 84, "symmetry": "E", "area_percent_of_strongest": null, "kinetic_energy_and_motion": "Cu 44%, Sn 33%"}, {"frequency_cm-1": 91, "symmetry": "B2", "area_percent_of_strongest": null, "kinetic_energy_and_motion": "Sn 44%, Zn 38%"}, {"frequency_cm-1": 99, "symmetry": "E", "area_percent_of_strongest": null, "kinetic_energy_and_motion": "Cu 56%, Sn 18%"}, {"frequency_cm-1": 115, "symmetry": "A1", "area_percent_of_strongest": null, "kinetic_energy_and_motion": "Cu 95%"}, {"frequency_cm-1": 120, "symmetry": "B2", "area_percent_of_strongest": null, "kinetic_energy_and_motion": "Sn 48%, S 23%, Zn 18%"}, {"frequency_cm-1": 144, "symmetry": "B2", "area_percent_of_strongest": null, "kinetic_energy_and_motion": "Cu 70%"}, {"frequency_cm-1": 144, "symmetry": "E", "area_percent_of_strongest": null, "kinetic_energy_and_motion": "Cu 57%, Sn 19%, Cd 18%"}, {"frequency_cm-1": 159, "symmetry": "E", "area_percent_of_strongest": null, "kinetic_energy_and_motion": "Cu 41%, Zn 34%, Sn 19%"}, {"frequency_cm-1": 228, "symmetry": "E", "area_percent_of_strongest": null, "kinetic_energy_and_motion": "S 73%, Cu 22%; stretches Cu–S"}, {"frequency_cm-1": 242, "symmetry": "E", "area_percent_of_strongest": null, "kinetic_energy_and_motion": "S 79%, Cu 21%; stretches Cu–S"}, {"frequency_cm-1": 265, "symmetry": "A1", "area_percent_of_strongest": null, "kinetic_energy_and_motion": "S 95%; stretches Cu–S"}, {"frequency_cm-1": 267, "symmetry": "E", "area_percent_of_strongest": null, "kinetic_energy_and_motion": "S 84%; stretches Zn–S"}, {"frequency_cm-1": 275, "symmetry": "B2", "area_percent_of_strongest": null, "kinetic_energy_and_motion": "S 68%, Zn 15%; stretches Zn–S"}, {"frequency_cm-1": 277, "symmetry": "E", "area_percent_of_strongest": null, "kinetic_energy_and_motion": "S 87%"}, {"frequency_cm-1": 286, "symmetry": "B1", "area_percent_of_strongest": null, "kinetic_energy_and_motion": "S 92%; stretches Cu–S"}, {"frequency_cm-1": 291, "symmetry": "B2", "area_percent_of_strongest": null, "kinetic_energy_and_motion": "S 84%"}, {"frequency_cm-1": 292, "symmetry": "A1", "area_percent_of_strongest": null, "kinetic_energy_and_motion": "S 100%"}, {"frequency_cm-1": 298, "symmetry": "B1", "area_percent_of_strongest": null, "kinetic_energy_and_motion": "S 99%; stretches Cu–S"}, {"frequency_cm-1": 313, "symmetry": "A1", "area_percent_of_strongest": null, "kinetic_energy_and_motion": "S 100%"}, {"frequency_cm-1": 323, "symmetry": "E", "area_percent_of_strongest": null, "kinetic_energy_and_motion": "S 82%, Sn 18%"}, {"frequency_cm-1": 326, "symmetry": "A1", "area_percent_of_strongest": null, "kinetic_energy_and_motion": "S 100%"}, {"frequency_cm-1": 331, "symmetry": "E", "area_percent_of_strongest": null, "kinetic_energy_and_motion": "S 82%, Sn 17%"}, {"frequency_cm-1": 346, "symmetry": "B2", "area_percent_of_strongest": null, "kinetic_energy_and_motion": "S 85%"}, {"frequency_cm-1": 356, "symmetry": "B2", "area_percent_of_strongest": null, "kinetic_energy_and_motion": "S 79%, Sn 19%"}], "optical_modes_by_where_symmetry_allows_them": {"Raman": "5A1 + 3B1", "Raman and infrared": "8B2 + 13E", "neither Raman nor infrared": "3A2"}, "mean_electronic_permittivity": 9.69}, "structure": {"cell": {"a": 5.488, "c": 10.894}, "sites": [["Cu", "4m", 0, 0.5, 0.256], ["Cd", "1a", 0, 0, 0], ["Zn", "1b", 0.5, 0.5, 0.5], ["Sn", "1c", 0, 0, 0.5], ["Sn", "1d", 0.5, 0.5, 0], ["S", "4n", 0.2569, 0.2569, 0.142], ["S", "4n", 0.2558, 0.2558, 0.6303]], "relaxed_in": "r²SCAN", "starting_structure": "a calculated one from the Materials Project"}, "ground_state": {"method": "r²SCAN", "program": "dft", "energy_above_hull_meV_per_atom": 10, "magnetic_order": "none"}, "notes_on_the_results": {"notes": ["In r²SCAN the least direct gap is only 0.31 eV, under our limit of 0.7 eV, below which a response of third order depends strongly on the gap, and may not be converged. So the lines' areas are unsettled, and nothing that rests on them counts as a value.", "By the unsettled areas, the line of largest area, at 313 cm⁻¹ and of symmetry A1, has an efficiency of 130709 × 10⁻⁹ per cm and steradian, and 69% of the area of all the transverse lines. Together, they have 188850 × 10⁻⁹ per cm and steradian.", "In the vibration at 313 cm⁻¹, with the largest move of an atom taken as 0.1 Å, the first-order changes of length include +0.03 Å for Cu–S (2.30 Å long), −0.10 to −0.06 Å for Sn–S (2.44 Å long) and +0.03 Å for Cd–S (2.52 Å long).", "For the three strongest lines by the unsettled areas, the sites with at least 15% of the kinetic energy are: S1 (67%) and S2 (33%) in the A1 line at 313 cm⁻¹; S1 (43%), S2 (30%) and Cu (22%) in the E line at 228 cm⁻¹; S2 (64%) and S1 (36%) in the A1 line at 326 cm⁻¹. An element's sites are numbered in the structure's order.", "With a least direct gap of only 0.31 eV in r²SCAN, the Raman strengths are rough, and in our test a gap of 1.2 eV gave ZnO the wrong strongest line. They grow fast as a gap narrows, so any error in the gap shows in them, and a laser of 2.33 eV that is near the real gap, or above it, gives other strengths, by resonance.", "A separate calculation of its harmonic spectrum, by frozen waves, found no imaginary mode at its own wavevectors."]}, "run_times": {"this_property": ["r²SCAN DFPT Γ-point phonons, permittivity and Born charges with their ground state (16 atoms, 128 k-points, further k-points of its own for the field's response): 2.9 min on 16 vCPUs (AMD EPYC).", "r²SCAN DFPT Raman tensors and χ⁽²⁾ with their ground state (16 atoms, 75 k-points, 726-point k-mesh for the density and further k-points of its own for the field's response): 22 min on 16 vCPUs (AMD EPYC).", "Together these used 6.6 vCPU-hours."]}}